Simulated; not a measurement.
{"formula": "Sb2S3", "space_group": "P-1", "property": "Mössbauer parameters", "of": {"nucleus": "121Sb"}, "method": {"name": "r²SCAN+rVV10", "program": "dft", "known_error": "In our tests its isomer shifts missed 16 measured ones by 0.5 mm/s on average, and its quadrupole couplings missed 83 measured ones of various elements, three of them Sb's, by 10% in the median."}, "notes": ["The parameters are for atoms at rest. Velocities are for the γ ray of 37.13 keV. The coupling is eQVzz, for the ground level's tabulated quadrupole moment Q of −543 mb (Stone, IAEA, INDC(NDS)-0833, 2021). A site's number counts its element's sites in the structure's order.", "The isomer shift is against InSb, from the density at the nucleus by a straight line that is fitted to the measured shifts of 16 sites. In our tests that line put InSb itself at +0.47 mm/s, and not at zero. How well it ranks similar crystals hasn't been tested.", "Spin–orbit coupling is left out, which can move the gradients at and beside Sb. In our tests it moved some heavy elements' by next to nothing, and Bi's in Bi₂Se₃ by over half.", "The remaining notes are on the crystal's structure and ground state.", "The gap in r²SCAN+rVV10 is typically 20 to 30% too narrow, by our tests."], "caution": "The crystal's structure or ground state is in some doubt; see the notes after the results.", "values": {"sites": {"Sb1": {"isomer_shift_mm_per_s": -4.19, "quadrupole_coupling_mm_per_s": 10.81, "Vzz_1e21_V_per_m2": -24.7, "asymmetry": 0.21, "Vzz_axis": "at 57° to its shortest bond (to S)"}, "Sb2": {"isomer_shift_mm_per_s": -4.06, "quadrupole_coupling_mm_per_s": 11.39, "Vzz_1e21_V_per_m2": -26.0, "asymmetry": 0.1, "Vzz_axis": "at 53° to its shortest bond (to S)"}, "Sb3": {"isomer_shift_mm_per_s": -4.04, "quadrupole_coupling_mm_per_s": 11.61, "Vzz_1e21_V_per_m2": -26.5, "asymmetry": 0.15, "Vzz_axis": "at 52° to its shortest bond (to S)"}, "Sb4": {"isomer_shift_mm_per_s": -4.35, "quadrupole_coupling_mm_per_s": 10.8, "Vzz_1e21_V_per_m2": -24.6, "asymmetry": 0.06, "Vzz_axis": "at 64° to its shortest bond (to S)"}}, "mean_isomer_shift_mm_per_s": -4.16}, "structure": {"cell": {"a": 6.211, "b": 8.804, "c": 10.501, "alpha": 100.19, "beta": 97.85, "gamma": 89.09}, "sites": [["Sb", "2i", 0.0624, 0.1378, 0.1507], ["Sb", "2i", 0.1632, 0.8184, 0.3454], ["Sb", "2i", 0.42, 0.6965, 0.6632], ["Sb", "2i", 0.3882, 0.3664, 0.8343], ["S", "2i", 0.0593, 0.0904, 0.3766], ["S", "2i", 0.0383, 0.27, 0.8752], ["S", "2i", 0.2321, 0.394, 0.2366], ["S", "2i", 0.2777, 0.4308, 0.6141], ["S", "2i", 0.3106, 0.7678, 0.8841], ["S", "2i", 0.4879, 0.892, 0.2608]], "relaxed_in": "r²SCAN+rVV10", "starting_structure": "a guess, made by putting other elements into another crystal's structure, and relaxing or resizing it with learned potentials"}, "ground_state": {"method": "r²SCAN+rVV10", "program": "dft", "energy_above_hull_meV_per_atom": 39, "magnetic_order": "none"}, "notes_on_the_results": {"notes": ["By Löwdin's projections, Sb1's valence shell holds 1.80 s and 2.46 p electrons, of which the p orbital along the axis of Vzz holds 1.00 electrons, and the two across it 0.73 each on average; Sb2's valence shell holds 1.79 s and 2.45 p electrons, of which the p orbital along the axis of Vzz holds 1.00 electrons, and the two across it 0.72 each on average; Sb3's valence shell holds 1.80 s and 2.46 p electrons, of which the p orbital along the axis of Vzz holds 1.01 electrons, and the two across it 0.72 each on average. These counts move charge from anions to cations, so they compare only between sites with like neighbours, and to about 0.03 electron. In our tests such counts followed large changes of a gradient, but not always those of about 10%. In a few test crystals an s electron was worth about −19 mm/s of shift, and a p electron +1.", "The remaining notes are on the crystal's structure and ground state.", "The crystal lies 39 meV per atom above another structure of this formula, one from the Materials Project in space group Pnma, whose strongest bonds, judged by their lengths, form chains."]}, "run_times": {"this_property": ["r²SCAN+rVV10 single point with electric field gradients (20 atoms, 72 k-points): 18 s on 16 vCPUs (AMD EPYC).", "r²SCAN+rVV10 single point (20 atoms, 72 k-points): 27 s on 16 vCPUs (AMD EPYC).", "Together these used 12 vCPU-minutes."]}}